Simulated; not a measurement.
{"formula": "CaAgSn3", "space_group": "Cmmm", "property": "optical response and colour of a metal", "method": {"name": "r²SCAN", "program": "dft", "known_error": "In our tests on 21 metals, its reflectance near 633 nm missed the measured one by 4 percentage points in the median, but by 19 to 28 in copper, TiN and AuAl₂, and in an earlier test by 38 in VN."}, "notes": ["The spectrum is that of independent particles, without local fields or spin–orbit coupling. The free electrons' damping isn't calculated, but taken as 0.1 eV. The transitions between bands are smeared by 0.1 eV, and their lifetimes, which would smooth peaks and dips, are left out.", "A reflectance is a flat surface's at normal incidence, and the colour is that of its mirror reflection in daylight. They and ε are means over polarisations. The film is free-standing and has that mean ε, and the sunlight is AM1.5G. The sphere is far smaller than the wavelength, and a value for a range is a mean over photon energy.", "r²SCAN puts the filled d bands of Ag too high, so any transitions from them begin too low, in a true metal by some tenths of an eV.", "The lowest plasmon is taken as the first energy at which ε₁ rises through zero with an ε₂ under 2, or under 5 if that zero is sharp. The strongest peak of energy loss can lie far higher. Over 8 eV ε₁ often grazes zero, so the plasmon can be many eV wide, and another zero could have counted. Its energy hasn't been tested against measurement.", "The remaining notes are on the crystal's structure and ground state.", "r²SCAN puts grey tin, the reference for Sn, about 0.1 eV per atom too far below white tin, the metal (against the real difference in Mehl et al., arXiv:2010.07168). So a metal's formation energy can be about 0.1 eV too high for each Sn atom, as our fit to measured intermetallics also finds, with a wide scatter. That changes its energy above the hull only where elemental Sn is a competing phase."], "values": {"unscreened_plasma_energy_of_free_electrons_eV": 4.54, "least_unscreened_plasma_energy_over_polarisations_eV": 2.66, "polarisation_of_plasmon_and_onset": "along a", "lowest_plasmon_eV": 12.33, "interband_onset_eV": null, "reflectance_percent": {"450 nm": 57, "550 nm": 61, "633 nm": 65, "650 nm": 65}, "permittivity_at_633_nm": {"ε1": -6.1, "ε2": 20}, "interband_ε2": {"0.5 eV": 88, "0.75 eV": 49, "1 eV": 25, "1.25 eV": 22, "1.5 eV": 24, "2 eV": 19, "3 eV": 12, "5 eV": 5.4}, "plasmonic_quality_−ε1/ε2_at_633_nm": 0.31, "colour_CIELAB": {"L*": 83, "a*": 1, "b*": 4, "C*": 4}, "sunlight_absorbed_by_an_opaque_piece_percent": 34, "daylight_through_a_10_nm_film_percent": 24, "width_of_hyperbolic_range_eV": 0.0, "absorption_of_a_small_sphere_in_water_um2_per_um3": {"400 to 700 nm": 18, "700 to 1350 nm": 4.0}, "mean_interband_ε2_from_800_to_2500_nm": 37}, "structure": {"cell": {"a": 4.631, "b": 25.432, "c": 4.612}, "sites": [["Ca", "4i", 0, 0.1695, 0], ["Ag", "4j", 0, 0.3839, 0.5], ["Sn", "4i", 0, 0.4439, 0], ["Sn", "4j", 0, 0.0565, 0.5], ["Sn", "4j", 0, 0.2807, 0.5]], "relaxed_in": "r²SCAN", "starting_structure": "a calculated one from the Alexandria database"}, "ground_state": {"method": "r²SCAN", "program": "dft", "energy_above_hull_meV_per_atom": 101, "magnetic_order": "none"}, "notes_on_the_results": {"notes": ["The free electrons' plasma energy is 4.54 eV (5.4 along a, 2.7 along b and 5.1 along c). The plasmon is given for light polarised along a, where the crystal conducts best. With the transitions between bands, the lowest plasmon lies at 12.33 eV, where that polarisation's ε₁ rises through zero and ε₂, with the free electrons' part, is 0.41.", "For light polarised along a, the ε₂ of the transitions between bands is already over 1 at 0.3 eV, the lowest energy that is looked at, so no onset is given. A clear window, in which it stays under 1 just above the plasmon, is looked for only where the plasmon lies under 5 eV.", "At 633 nm, by axis, ε is −13 + 17i along a, 4.8 + 31i along b and −11 + 11i along c. Depending on the polarisation, it reflects 68% along a, 59% along b and 68% along c, a contrast of 10 points by the unrounded values.", "The absorption of a small sphere of it in water has no strong, clear peak between 0.5 and 5 eV, but rises to 89 μm² per μm³ by 5 eV. The sphere's plasmon needs ε₁ near −3.5 and a small ε₂.", "From 0.62 eV to 2.19 eV, ε₁ is negative for one polarisation and positive for another. But to count as hyperbolic it has to be larger in size than ε₂ in both, and no such range is 0.05 eV wide. Within that stretch it comes nearest at 1.20 eV, where ε is −27 + 27i along a, 19 + 22i along b and −26 + 20i along c."]}, "run_times": {"this_property": ["r²SCAN single point with independent-particle optics (10 atoms, 240 k-points, 157 bands, k·p interpolation between the k-points): 5.7 min on 4 vCPUs (Intel Xeon)."]}}